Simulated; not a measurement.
{"formula": "La4CS3", "space_group": "P2/c", "property": "electric field gradients and quadrupole couplings", "method": {"name": "r²SCAN", "program": "dft", "known_error": "In our tests on 74 crystals, 83 quadrupole couplings of various elements lay typically 10% from the measured ones, and within 25% four times in five, though small ones can be far off."}, "notes": ["The gradients are for atoms at rest. Vzz is the tensor's principal value of largest size. A coupling is the size of eQVzz/h, for the isotope's tabulated quadrupole moment Q (Stone, IAEA, INDC(NDS)-0833, 2021). A site's number counts its element's sites in the structure's order."], "caution": "Some of these results are doubtful; see the notes after them.", "values": {"sites": {"La1": {"Vzz_1e21_V_per_m2": -3.49, "asymmetry": 0.92, "Vzz_axis": "at 35° to its shortest bond (to C)", "isotope": "139La", "quadrupole_coupling_size_MHz": 17.4, "highest_NQR_line_MHz": 3.38}, "La2": {"Vzz_1e21_V_per_m2": -4.44, "asymmetry": 0.16, "Vzz_axis": "towards a neighbouring C", "isotope": "139La", "quadrupole_coupling_size_MHz": 22.1, "highest_NQR_line_MHz": 4.72}, "C": {"Vzz_1e21_V_per_m2": -0.11, "asymmetry": 0.04}, "S1": {"Vzz_1e21_V_per_m2": 0.32, "asymmetry": 0.27, "isotope": "33S", "quadrupole_coupling_size_MHz": 0.529, "highest_NQR_line_MHz": 0.268}, "S2": {"Vzz_1e21_V_per_m2": -1.75, "asymmetry": 0.03, "isotope": "33S", "quadrupole_coupling_size_MHz": 2.93, "highest_NQR_line_MHz": 1.47}, "S3": {"Vzz_1e21_V_per_m2": 1.68, "asymmetry": 0.01, "isotope": "33S", "quadrupole_coupling_size_MHz": 2.83, "highest_NQR_line_MHz": 1.41}}}, "structure": {"cell": {"a": 7.181, "b": 8.259, "c": 7.063, "beta": 109.5}, "sites": [["La", "4g", 0.2234, 0.1112, 0.0032], ["La", "4g", 0.2348, 0.3554, 0.4808], ["C", "2e", 0, 0.1322, 0.25], ["S", "2e", 0, 0.6246, 0.25], ["S", "2f", 0.5, 0.3759, 0.25], ["S", "2f", 0.5, 0.8742, 0.25]], "relaxed_in": "r²SCAN", "starting_structure": "a calculated one from the Alexandria database"}, "ground_state": {"method": "r²SCAN", "program": "dft", "energy_above_hull_meV_per_atom": 4, "magnetic_order": "none"}, "notes_on_the_results": {"notes": ["At C, S1, S2 and S3, a coarser mesh of k-points may change the gradient by up to a quarter, or by 0.04 × 10²¹ V/m² where it is small.", "Where the asymmetry is near 1, Vzz's sign and axis say little."]}, "run_times": {"this_property": ["r²SCAN single point with electric field gradients, 2 runs (16 atoms): 14 s (216 k-points) and 30 s (480 k-points) on 16 vCPUs (AMD EPYC)."]}}